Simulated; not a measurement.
{"formula": "Rh5ZnB2", "space_group": "Immm", "property": "relaxed structure and formation energy", "method": {"name": "r²SCAN", "program": "dft", "known_error": "On alloys and other crystals with few anions or none in our tests, it missed measured formation enthalpies by 0.05 eV per atom and volumes by 1.5% on average. Its competing phases and elements may have used any of our builds. Put on one zero, their energies agreed within 0.13 meV per atom in nine of ten, but about one magnetic run in fifty ended in another state."}, "notes": ["A learned potential took the relaxation's first steps, and DFT finished it. No distortion of lower symmetry was looked for, except any that an order of spins or orbitals brings, so the crystal may be unstable against one.", "The hull is built from a list of measured and predicted phases of these elements, in the same method. Most of those were relaxed by a learned potential and then loosely by DFT, which in a few left the potential's cell as it was.", "In our tests the cohesive energies of 22 transition metals missed by 0.4 eV per atom on average, and a compound carries its elements' errors in proportion.", "The states at the Fermi level are averaged over about 0.1 eV.", "A label such as Rh1 counts that element's sites, in the structure's order.", "The formation energy is relative to fcc Rh, hcp Zn and α-rhombohedral B.", "Our list of phases has no other structure of this formula, so none was compared."], "structure": {"cell": {"a": 2.837, "b": 5.563, "c": 12.304}, "sites": [["Rh", "2a", 0, 0, 0], ["Rh", "8l", 0, 0.2537, 0.3474], ["Zn", "2d", 0.5, 0, 0.5], ["B", "4i", 0, 0, 0.2159]], "relaxed_in": "r²SCAN", "before_relaxation": {"source": "a calculated one from the Alexandria database", "space_group": "Immm", "cell": {"a": 2.883, "b": 5.584, "c": 12.431}, "sites": [["Rh", "2a", 0, 0, 0], ["Rh", "8l", 0, 0.2532, 0.3467], ["Zn", "2d", 0.5, 0, 0.5], ["B", "4i", 0, 0, 0.214]]}}, "values": {"formation_energy_eV_per_atom": -0.33, "energy_above_hull_meV_per_atom": 28, "cohesive_energy_eV_per_atom": 5.46, "band_gap_eV": 0.0, "states_at_fermi_level_per_eV_per_atom": 0.68, "unenhanced_sommerfeld_coefficient_mJ_per_K2_per_mol_of_atoms": 1.6, "density_g_per_cm3": 10.29, "volume_Å3_per_atom": 12.13, "magnetic_order": "none", "dimensions_of_bonding": 3, "is_polar": false, "nearest_neighbours_Å": {"Rh–B": 2.12, "Rh–Zn": 2.74}, "neighbours": {"Rh1": "2 B at 2.66 Å, 10 Rh (8 at 2.72 and 2 at 2.84 Å) and 2 Zn at 2.78 Å", "Rh2": "3 B (2 at 2.12 and 1 at 2.15 Å), 8 Rh at 2.72 to 2.84 Å and 2 Zn at 2.74 Å", "Zn": "10 Rh (8 at 2.74 and 2 at 2.78 Å) and 2 Zn at 2.84 Å [cuboctahedron]", "B": "7 Rh (4 at 2.12, 2 at 2.15 and 1 at 2.66 Å)"}, "lowest_mixture_of_other_formulas": [{"formula": "Rh2ZnB", "space_group": "Cmcm", "share_of_atoms": 0.5, "formation_energy_eV_per_atom": -0.48, "structure_is_from": "OQMD"}, {"formula": "Rh2B", "space_group": "P2_1/m", "share_of_atoms": 0.375, "formation_energy_eV_per_atom": -0.316, "structure_is_from": "our own calculations"}, {"formula": "Rh", "share_of_atoms": 0.125}], "energy_above_that_mixture_meV_per_atom": 28}, "notes_on_the_results": {"notes": ["No lower state came from starting with parallel or opposed spins. The first, coarse run had moments, which died in the relaxation."]}, "run_times": {"relaxation_and_ground_state": ["The learned potential PET-MAD, first guess at the structure, which DFT may not use (8 atoms): 9 s on 4 vCPUs (Intel Xeon).", "r²SCAN single point, 8 runs (8 atoms): from 8 s (432 k-points, light settings) to 19 s (960 k-points) on 4 vCPUs (AMD EPYC), summing to 98 s.", "r²SCAN single point, 4 runs (16 atoms, spin-polarised, light settings): from 11 s (216 k-points) to 18 s (240 k-points) on 16 vCPUs (AMD EPYC), summing to 61 s.", "r²SCAN relaxation, 2 runs (8 atoms, 400 k-points, spin-polarised, 6 steps): 16 s each on 16 vCPUs (AMD EPYC).", "r²SCAN single point with band energies (8 atoms, 512 k-points, bands at 371 k-points): 9 s on 16 vCPUs (AMD EPYC).", "Together these used 34 vCPU-minutes."]}}